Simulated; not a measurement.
{"formula": "KAsF6", "space_group": "R-3m", "property": "point defect", "of": {"defect": "O on F's site"}, "method": {"name": "r²SCAN supercell at one k-point, searched from several starting structures in PBEsol, corrected for its size, and set against HSE06's band edges", "program": "VASP 6.6.1, with our DFT code for the band edges and the permittivity, and pydefect 0.10.1 for the correction", "known_error": "Twenty-four acceptors' levels were 0.26 eV from measured ones on average, and mostly too deep; formation energies were 0.5 eV off for Schottky and Frenkel pairs, nearly all in halides, and a like calculation of neutral oxygen vacancies was 0.8 eV off."}, "notes": ["Charges from +3 to −1 were calculated, in a supercell of 64 atoms whose images lie 9.8 Å apart. There, at one mean-value k-point, away from Γ, VASP relaxed 21 defect structures with PBEsol, and then, with r²SCAN, the best at each charge that the defect held. A relaxation stops, often at its first step in the second functional, once it is predicted to gain under 4 meV more in the first or 8 meV in the second, and that gain is counted. One that runs out of steps may have up to 50 meV left. The size correction (after Kumagai and Oba) uses a static permittivity of 4.6 to 5.3 by axis.", "The remaining notes are on the crystal's structure and ground state.", "A measured crystal that otherwise matches it is reported with a distortion to a lower symmetry, which the calculated one lacks.", "The gap of a halide in r²SCAN is typically 25 to 35% too narrow, by our tests."], "caution": "Some of these results are doubtful; see the notes after them.", "values": {"host_band_gap_eV": 7.96, "stable_charges": [2, 1, 0, -1], "transition_levels": [{"charges": "+2/+1", "above_valence_band_eV": 0.44, "below_conduction_band_eV": 7.52}, {"charges": "+1/0", "above_valence_band_eV": 1.52, "below_conduction_band_eV": 6.45}, {"charges": "0/-1", "above_valence_band_eV": 4.75, "below_conduction_band_eV": 3.21}], "formation_energy_with_fermi_level_at_valence_band_top_eV": {"+2": -0.08, "+1": 0.36, "0": 1.88, "-1": 6.63}, "formation_energy_with_fermi_level_in_mid_gap_eV": 1.88, "growth_for_these_energies": {"favours_the_defect": "most", "chemical_potentials_from_elements_at_0_K_eV": {"O": -1.1, "F": -2.59}, "in_equilibrium_with": ["O₂ gas at 1000 K and 1 bar", "solid KAsOF₄ from the Materials Project"]}, "unpaired_electrons": {"+2": 1, "+1": null, "0": 1, "-1": 0}, "capture_of_a_carrier": {"charge_before": -1, "captures": "hole", "zero_phonon_line_eV": 4.75, "relaxation_energy_eV": 1.82, "mean_phonon_energy_meV": 63, "huang_rhys_factor": 28.8, "classical_barrier_to_nonradiative_capture_eV": 1.18, "emission_peak_if_radiative_eV": 2.93, "emission_width_at_300_K_eV": 0.87}}, "structure": {"cell": {"a": 7.376, "c": 7.153}, "sites": [["K", "3a", 0, 0, 0], ["As", "3b", 0, 0, 0.5], ["F", "18h", 0.1104, 0.8896, 0.6424]], "relaxed_in": "r²SCAN", "starting_structure": "a calculated one from the Materials Project"}, "ground_state": {"method": "r²SCAN", "program": "our DFT code", "energy_above_hull_meV_per_atom": 0, "magnetic_order": "none"}, "notes_on_the_results": {"notes": ["Aligned by the mean electrostatic potential, HSE06's valence-band top lies 1.17 eV below r²SCAN's, and its conduction-band bottom 0.51 eV above r²SCAN's, whose gap is 6.28 eV with the supercell's settings. Unless it is said below, a deep level stays put while those edges move, so its depth changes by that edge's shift.", "At a charge of −1, it has 1 As at 1.65 Å, where F had 1 As at 1.74 Å. At a charge of 0, with one unpaired electron and 90% of the atoms' spin on one O, it has 1 As at 1.78 Å, where F had 1 As at 1.74 Å. At a charge of +1, with two unpaired electrons and 83% of the atoms' spin on one O, it has 1 As at 2.03 Å, 3 F at 2.37 to 2.46 Å and 1 K at 2.83 Å, where F had 1 As at 1.74 Å, 1 F at 2.48 Å and 1 K at 2.85 Å, and lies 0.7 Å off the site. At a charge of +2, with one unpaired electron and 71% of the atoms' spin on one O, it has 1 F at 1.37 Å, where F had 1 As at 1.74 Å (of which 1 As is now 2.15 Å away), and one F atom has moved 1.5 Å towards the defect's site.", "At a charge of −1 the defect can capture a hole from the valence-band top, which frees 4.75 eV. The atoms then move, by 3.2 amu^½ Å in mass-weighted distance, and give 1.82 eV to phonons, so the emission peaks at 2.93 eV. Of that relaxation, 0.65 eV is the correction for the cell's size, mostly for the ions' polarisation beyond it. The motion and its forces are only those within the cell. By the forces that set off that motion, the phonons' mean energy is 63 meV, and so the Huang–Rhys factor is 29. That makes the band 0.80 eV wide at half its height in the cold, and 0.87 eV at 300 K. The two states' parabolas cross 1.2 eV up, which is the classical barrier to capture without light. Any error in HSE06's gap passes into these energies. Stiff modes rule the phonons' mean energy, so the Huang–Rhys factor is a lower bound. The hole is taken from its band's edge, though by this method it first traps itself in this crystal, by 1.40 eV, which would lower the zero-phonon line by as much. In our tests in GaN, this method's emission peaks were 0.15 to 0.9 eV too low.", "At a charge of +2, +1, 0 and −1 at least one starting structure didn't settle, or rearranged the whole cell, and is left out. The spin isn't settled, since with no unpaired electrons the charge of +1 lies only about 0.08 eV higher than with two.", "With the Fermi level at the valence-band top, the formation energy is 2.28 eV at a charge of +3. By these runs that charge is never stable, and in a larger cell the defect may not keep it.", "F₂ and O₂ are taken as no richer than at 1000 K and 1 bar, and all else is at 0 K. With the Fermi level less than 0.04 eV above the valence-band top, or less than 1.33 eV below the conduction-band bottom, its energy is below zero, so it would form until it had pushed the Fermi level back.", "The size correction reaches 1.6 eV, so the energy at a charge of +2 is less sure. The level (+2/+1) lies inside r²SCAN's own valence band, and would leave the gap if it moved with that edge to HSE06's. By this method, the last hole at a charge of +2 and +1 is bound hardly more deeply, if at all, than one that traps itself in the perfect crystal, which gains 1.40 eV with its self-interaction avoided. So it may belong or pass to the host, and those charges may not be stable. Each charge's spin was chosen at a k-point that splits degenerate levels, and in PBEsol unless another came close there, so a higher one may be the true one. Only the nearest neighbours are listed, so longer bonds may be left out. HSE06 often makes so wide a gap too narrow, by a few tenths of an eV or, in the widest, by over 2 eV, so levels may lie further from one edge or both than is given, and one just inside the true gap may be missed. The edges' error also passes into the formation energies of charged states, and of those with a shallow or localised carrier.", "Another form of this crystal is 2 meV per atom lower, so this one may be unstable to a distortion that this supercell can't hold."]}, "run_times": {"this_property": ["Our DFT code, r²SCAN single point (8 atoms, 100 k-points): 7 s on 4 vCPUs (AMD EPYC).", "Our DFT code, HSE06 single point (8 atoms, 54 k-points): 8 s on 16 vCPUs (AMD EPYC).", "Our DFT code, r²SCAN single point with band energies (8 atoms, 160 k-points, bands at 4 k-points): 10 s on 4 vCPUs (AMD EPYC).", "Our DFT code, r²SCAN DFPT Γ-point phonons, permittivity and Born charges with their ground state (8 atoms, 100 k-points, further k-points of its own for the field's response): 16 s on 16 vCPUs (AMD EPYC).", "pydefect, finite-size charge corrections, 24 runs: 2 to 4 s each on 4 vCPUs (AMD EPYC), summing to 54 s.", "Its runs, timed or not, include those on the perfect crystal, and any on an element, but not those behind its hull of competing phases."]}}